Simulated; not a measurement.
{"formula": "Sr2RuO4", "space_group": "I4/mmm", "property": "sound speeds, the Debye temperature, and rough estimates of the thermal conductivity", "method": {"name": "Christoffel's equation for sound, starting from the crystal as relaxed in revPBE", "program": "dft", "run_in": "revPBE", "by_quantity": ["Debye temperature, longitudinal speed of sound, transverse speed of sound: revPBE, from the elastic constants"], "in_general": "The elastic constants, from strained cells in the ground state's own method, give the speeds and the Debye temperature. Cahill's model gives the conductivity of a glass, and Slack's formula a rough one for the crystal, with no scattering calculated and the anharmonicity guessed from Poisson's ratio. In our test on 51 measured crystals, with r²SCAN's elastic constants, Slack's was typically off by a factor of 2.6, either way. The ground state's own program gives the stresses. Our own scripts fit the elastic constants to them, and apply the published formulas.", "caveats": ["The ground state's runs didn't search the filling of the open d or f shell, so a state of lower energy, perhaps with a gap, may have been missed."]}, "structure": {"cell": {"a": 3.915, "c": 12.973}, "sites": [["Sr", "4e", 0, 0, 0.3526], ["Ru", "2a", 0, 0, 0], ["O", "4c", 0, 0.5, 0], ["O", "4e", 0, 0, 0.1621]], "relaxed_in": "revPBE", "starting_structure": "a measured one from the Crystallography Open Database"}, "values": {"longitudinal_sound_speed_of_a_polycrystal_in_km/s": 6.0, "shear_sound_speed_of_a_polycrystal_in_km/s": 3.32, "Debye_mean_of_the_sound_speeds_in_km/s": 3.69, "highest_sound_speed_in_any_direction_in_km/s": 6.32, "lowest_sound_speed_in_any_direction_in_km/s": 3.03, "acoustic_impedance_of_a_polycrystal_in_MRayl": 34.1, "Debye_temperature_from_the_elastic_constants_in_K": 454, "least_lattice_thermal_conductivity_at_300_K_by_Cahill's_model_in_W/(m_K)": 1.03, "lattice_thermal_conductivity_at_300_K_by_Slack's_formula_in_W/(m_K)": null}, "notes_on_the_results": {"notes": ["Sound, from the elastic constants by the DFT code's revPBE: in a polycrystal 6.00 km/s lengthwise and 3.32 in shear, from a bulk modulus of 122 GPa, a shear modulus of 62.5 GPa and a density of 5.68 g/cm³. Its acoustic impedance is 34.1 MRayl.", "The three waves' speeds in km/s are 6.32, 3.23 and 3.03 along a; 5.94, 3.23 and 3.23 along c. Over all directions they range from 3.03 to 6.32.", "Debye temperature: 454 K, from a mean speed of 3.69 km/s, which is over the single crystal's directions and weights the slowest waves most.", "Cahill's model gives 1.03 W/(m K) at 300 K for the conductivity that its lattice would have as a glass, which is roughly the least that it could have.", "In revPBE it is a metal, whose electrons carry and scatter heat, so Slack's estimate is left out."]}, "run_times": {"this_calculation": ["revPBE relaxation in a fixed cell for the elastic constants, 13 runs (28 atoms, 252 k-points, spin-polarised): from 2.4 min (5 steps) to 11 min (6 steps) on 16 vCPUs, summing to 51 min."]}}